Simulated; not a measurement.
{"series": "the reactions of one bond (at Si131–O190, one of the stack's own Si–O bonds) in a stack of SiO₂ on strained Si₀.₅Ge₀.₅(001), by the reagent", "what_changes": "the reagent", "about": "These values are gathered from the members' own records, and the series may have further members that aren't given here. A pair of members is compared in the methods that have both. The methods disagree on it if two put it in opposite orders, each by more than any stated margin, and it's otherwise too close to tell if one is within that margin. Signs are counted likewise. A percentage is null where the mean size is within the margin. Agreement between methods doesn't show that they're right.", "quantities": [{"quantity": "the barrier from the start, in eV", "methods_and_checks": ["Plane-wave PAW DFT, with waves that fade out about a cutoff of 510 eV and end at 561, the one k-point (¼, ¼, ¼) and 0.01 eV of Gaussian smearing. A learned potential proposed each route, and r²SCAN and HSE06 each relaxed its ends and its elastic band, unless a member's note says otherwise. The other hybrids are single points on HSE06's path, and the other functionals on r²SCAN's. Each member has its own lowest route, so the partner atoms can differ, as well as what the series changes. A route has a start and an end. Each is this route's own local minimum, with the reactants or the products side by side, and their lowest form can lie well under it. Against 10 measured activation energies of H₂'s reaction with dangling bonds and of the H's loss, with zero-point terms, HSE06 was 0.35 eV off on average (16% of their size). That missed our marks, but beat predicting no change between like cases. The others' mean misses were: HISS 0.36 eV (17%), r²SCAN 0.39 eV (18%). At the Si and Ge of a channel, its barriers counted from H₂ in the gas were on average 0.33 eV too low (21%), and its energies to free an H atom 0.48 eV too high (18%). Some of the measured barriers count from H₂ dissolved in the oxide, which could move that first error by 0.1 eV (6%) either way. Those are all in Si, SiGe, SiC or SiO₂, and no other material's, passivant's or step's energy was checked. On SiO₂ on strained Si₀.₅Ge₀.₅(001): The disorder of so small a cell leaves a built-in field of about 0.5 V/nm in the film, in HSE06, which shifts its levels with depth."], "members": [{"member": "HF", "note": "The step is Si–O + HF → Si–F + H–O. In HSE06 and r²SCAN the program warned that an end may lie above its minimum, which would make the barrier from it too low.", "HSE06": 1.68, "HISS": 1.76, "r²SCAN": 1.7, "r²SCAN+rVV10": 1.7, "RPBE": 1.63}, {"member": "H₂", "note": "The step is Si–O + H₂ → Si–H + H–O.", "HSE06": 3.0, "HISS": 3.15, "r²SCAN": 3.06, "r²SCAN+rVV10": 3.06, "RPBE": 3.03}], "agreement": {"margin": 0.05, "all methods": {"on_each_member's_sign": {"agree": 2, "disagree": 0}, "on_each_pair's_order": {"agree": 1, "disagree": 0}}, "HISS against HSE06": {"on_each_member's_sign": {"agree": 2, "disagree": 0}, "on_each_pair's_order": {"agree": 1, "disagree": 0}, "mean_difference": 0.115, "mean_absolute_difference_as_percent_of_the_mean_size": 4.9, "mean_absolute_difference_in_changes_between_members_as_percent_of_their_mean_size": 5.3}, "r²SCAN against HSE06": {"on_each_member's_sign": {"agree": 2, "disagree": 0}, "on_each_pair's_order": {"agree": 1, "disagree": 0}, "mean_difference": 0.04, "mean_absolute_difference_as_percent_of_the_mean_size": 1.7, "mean_absolute_difference_in_changes_between_members_as_percent_of_their_mean_size": 3.0}, "r²SCAN+rVV10 against HSE06": {"on_each_member's_sign": {"agree": 2, "disagree": 0}, "on_each_pair's_order": {"agree": 1, "disagree": 0}, "mean_difference": 0.04, "mean_absolute_difference_as_percent_of_the_mean_size": 1.7, "mean_absolute_difference_in_changes_between_members_as_percent_of_their_mean_size": 3.0}, "RPBE against HSE06": {"on_each_member's_sign": {"agree": 2, "disagree": 0}, "on_each_pair's_order": {"agree": 1, "disagree": 0}, "mean_difference": -0.01, "mean_absolute_difference_as_percent_of_the_mean_size": 1.7, "mean_absolute_difference_in_changes_between_members_as_percent_of_their_mean_size": 6.1}}}, {"quantity": "the reverse barrier, in eV", "methods_and_checks": ["Plane-wave PAW DFT, with waves that fade out about a cutoff of 510 eV and end at 561, the one k-point (¼, ¼, ¼) and 0.01 eV of Gaussian smearing. A learned potential proposed each route, and r²SCAN and HSE06 each relaxed its ends and its elastic band, unless a member's note says otherwise. The other hybrids are single points on HSE06's path, and the other functionals on r²SCAN's. Each member has its own lowest route, so the partner atoms can differ, as well as what the series changes. A route has a start and an end. Each is this route's own local minimum, with the reactants or the products side by side, and their lowest form can lie well under it. Against 10 measured activation energies of H₂'s reaction with dangling bonds and of the H's loss, with zero-point terms, HSE06 was 0.35 eV off on average (16% of their size). That missed our marks, but beat predicting no change between like cases. The others' mean misses were: HISS 0.36 eV (17%), r²SCAN 0.39 eV (18%). At the Si and Ge of a channel, its barriers counted from H₂ in the gas were on average 0.33 eV too low (21%), and its energies to free an H atom 0.48 eV too high (18%). Some of the measured barriers count from H₂ dissolved in the oxide, which could move that first error by 0.1 eV (6%) either way. Those are all in Si, SiGe, SiC or SiO₂, and no other material's, passivant's or step's energy was checked. On SiO₂ on strained Si₀.₅Ge₀.₅(001): The disorder of so small a cell leaves a built-in field of about 0.5 V/nm in the film, in HSE06, which shifts its levels with depth."], "members": [{"member": "HF", "note": "The step is Si–O + HF → Si–F + H–O. In HSE06 and r²SCAN the program warned that an end may lie above its minimum, which would make the barrier from it too low.", "HSE06": 0.38, "HISS": 0.41, "r²SCAN": 0.39, "r²SCAN+rVV10": 0.4, "RPBE": 0.32}, {"member": "H₂", "note": "The step is Si–O + H₂ → Si–H + H–O.", "HSE06": 0.72, "HISS": 0.8, "r²SCAN": 0.69, "r²SCAN+rVV10": 0.7, "RPBE": 0.64}], "agreement": {"margin": 0.05, "all methods": {"on_each_member's_sign": {"agree": 2, "disagree": 0}, "on_each_pair's_order": {"agree": 1, "disagree": 0}}, "HISS against HSE06": {"on_each_member's_sign": {"agree": 2, "disagree": 0}, "on_each_pair's_order": {"agree": 1, "disagree": 0}, "mean_difference": 0.055, "mean_absolute_difference_as_percent_of_the_mean_size": 10.0, "mean_absolute_difference_in_changes_between_members_as_percent_of_their_mean_size": 14.7}, "r²SCAN against HSE06": {"on_each_member's_sign": {"agree": 2, "disagree": 0}, "on_each_pair's_order": {"agree": 1, "disagree": 0}, "mean_difference": -0.01, "mean_absolute_difference_as_percent_of_the_mean_size": 3.6, "mean_absolute_difference_in_changes_between_members_as_percent_of_their_mean_size": 11.8}, "r²SCAN+rVV10 against HSE06": {"on_each_member's_sign": {"agree": 2, "disagree": 0}, "on_each_pair's_order": {"agree": 1, "disagree": 0}, "mean_difference": 0.0, "mean_absolute_difference_as_percent_of_the_mean_size": 3.6, "mean_absolute_difference_in_changes_between_members_as_percent_of_their_mean_size": 11.8}, "RPBE against HSE06": {"on_each_member's_sign": {"agree": 2, "disagree": 0}, "on_each_pair's_order": {"agree": 1, "disagree": 0}, "mean_difference": -0.07, "mean_absolute_difference_as_percent_of_the_mean_size": 12.7, "mean_absolute_difference_in_changes_between_members_as_percent_of_their_mean_size": 5.9}}}, {"quantity": "the reaction energy, in eV", "methods_and_checks": ["Plane-wave PAW DFT, with waves that fade out about a cutoff of 510 eV and end at 561, the one k-point (¼, ¼, ¼) and 0.01 eV of Gaussian smearing. A learned potential proposed each route, and r²SCAN and HSE06 each relaxed its ends and its elastic band, unless a member's note says otherwise. The other hybrids are single points on HSE06's path, and the other functionals on r²SCAN's. Each member has its own lowest route, so the partner atoms can differ, as well as what the series changes. A route has a start and an end. Each is this route's own local minimum, with the reactants or the products side by side, and their lowest form can lie well under it. Against 10 measured activation energies of H₂'s reaction with dangling bonds and of the H's loss, with zero-point terms, HSE06 was 0.35 eV off on average (16% of their size). That missed our marks, but beat predicting no change between like cases. The others' mean misses were: HISS 0.36 eV (17%), r²SCAN 0.39 eV (18%). At the Si and Ge of a channel, its barriers counted from H₂ in the gas were on average 0.33 eV too low (21%), and its energies to free an H atom 0.48 eV too high (18%). Some of the measured barriers count from H₂ dissolved in the oxide, which could move that first error by 0.1 eV (6%) either way. Those are all in Si, SiGe, SiC or SiO₂, and no other material's, passivant's or step's energy was checked. On SiO₂ on strained Si₀.₅Ge₀.₅(001): The disorder of so small a cell leaves a built-in field of about 0.5 V/nm in the film, in HSE06, which shifts its levels with depth."], "members": [{"member": "HF", "note": "The step is Si–O + HF → Si–F + H–O. In HSE06 and r²SCAN the program warned that an end may lie above its minimum, which would make the barrier from it too low.", "HSE06": 1.3, "HISS": 1.36, "r²SCAN": 1.3, "r²SCAN+rVV10": 1.3, "RPBE": 1.31}, {"member": "H₂", "note": "The step is Si–O + H₂ → Si–H + H–O.", "HSE06": 2.27, "HISS": 2.35, "r²SCAN": 2.37, "r²SCAN+rVV10": 2.36, "RPBE": 2.39}], "agreement": {"margin": 0.05, "all methods": {"on_each_member's_sign": {"agree": 2, "disagree": 0}, "on_each_pair's_order": {"agree": 1, "disagree": 0}}, "HISS against HSE06": {"on_each_member's_sign": {"agree": 2, "disagree": 0}, "on_each_pair's_order": {"agree": 1, "disagree": 0}, "mean_difference": 0.07, "mean_absolute_difference_as_percent_of_the_mean_size": 3.9, "mean_absolute_difference_in_changes_between_members_as_percent_of_their_mean_size": 2.1}, "r²SCAN against HSE06": {"on_each_member's_sign": {"agree": 2, "disagree": 0}, "on_each_pair's_order": {"agree": 1, "disagree": 0}, "mean_difference": 0.05, "mean_absolute_difference_as_percent_of_the_mean_size": 2.8, "mean_absolute_difference_in_changes_between_members_as_percent_of_their_mean_size": 10.3}, "r²SCAN+rVV10 against HSE06": {"on_each_member's_sign": {"agree": 2, "disagree": 0}, "on_each_pair's_order": {"agree": 1, "disagree": 0}, "mean_difference": 0.045, "mean_absolute_difference_as_percent_of_the_mean_size": 2.5, "mean_absolute_difference_in_changes_between_members_as_percent_of_their_mean_size": 9.3}, "RPBE against HSE06": {"on_each_member's_sign": {"agree": 2, "disagree": 0}, "on_each_pair's_order": {"agree": 1, "disagree": 0}, "mean_difference": 0.065, "mean_absolute_difference_as_percent_of_the_mean_size": 3.6, "mean_absolute_difference_in_changes_between_members_as_percent_of_their_mean_size": 11.3}}}, {"quantity": "the top's height over the separated reactants, with the site neutral, any molecule in the gas and any carrier at the band edge of Si₀.₅Ge₀.₅, in eV", "methods_and_checks": ["Plane-wave PAW DFT, with waves that fade out about a cutoff of 510 eV and end at 561, the one k-point (¼, ¼, ¼) and 0.01 eV of Gaussian smearing. A learned potential proposed each route, and r²SCAN and HSE06 each relaxed its ends and its elastic band, unless a member's note says otherwise. The other hybrids are single points on HSE06's path, and the other functionals on r²SCAN's. Each member has its own lowest route, so the partner atoms can differ, as well as what the series changes. A route has a start and an end. Each is this route's own local minimum, with the reactants or the products side by side, and their lowest form can lie well under it. Against 10 measured activation energies of H₂'s reaction with dangling bonds and of the H's loss, with zero-point terms, HSE06 was 0.35 eV off on average (16% of their size). That missed our marks, but beat predicting no change between like cases. The others' mean misses were: HISS 0.36 eV (17%), r²SCAN 0.39 eV (18%). At the Si and Ge of a channel, its barriers counted from H₂ in the gas were on average 0.33 eV too low (21%), and its energies to free an H atom 0.48 eV too high (18%). Some of the measured barriers count from H₂ dissolved in the oxide, which could move that first error by 0.1 eV (6%) either way. Those are all in Si, SiGe, SiC or SiO₂, and no other material's, passivant's or step's energy was checked. On SiO₂ on strained Si₀.₅Ge₀.₅(001): The disorder of so small a cell leaves a built-in field of about 0.5 V/nm in the film, in HSE06, which shifts its levels with depth."], "members": [{"member": "HF", "note": "The step is Si–O + HF → Si–F + H–O. In HSE06 and r²SCAN the program warned that an end may lie above its minimum, which would make the barrier from it too low.", "HSE06": 1.69, "HISS": 1.7, "r²SCAN": 1.5, "r²SCAN+rVV10": 1.36, "RPBE": 2.0}, {"member": "H₂", "note": "The step is Si–O + H₂ → Si–H + H–O.", "HSE06": 3.02, "HISS": 3.16, "r²SCAN": 3.04, "r²SCAN+rVV10": 2.95, "RPBE": 3.18}], "agreement": {"margin": 0.05, "all methods": {"on_each_member's_sign": {"agree": 2, "disagree": 0}, "on_each_pair's_order": {"agree": 1, "disagree": 0}}, "HISS against HSE06": {"on_each_member's_sign": {"agree": 2, "disagree": 0}, "on_each_pair's_order": {"agree": 1, "disagree": 0}, "mean_difference": 0.075, "mean_absolute_difference_as_percent_of_the_mean_size": 3.2, "mean_absolute_difference_in_changes_between_members_as_percent_of_their_mean_size": 9.8}, "r²SCAN against HSE06": {"on_each_member's_sign": {"agree": 2, "disagree": 0}, "on_each_pair's_order": {"agree": 1, "disagree": 0}, "mean_difference": -0.085, "mean_absolute_difference_as_percent_of_the_mean_size": 4.5, "mean_absolute_difference_in_changes_between_members_as_percent_of_their_mean_size": 15.8}, "r²SCAN+rVV10 against HSE06": {"on_each_member's_sign": {"agree": 2, "disagree": 0}, "on_each_pair's_order": {"agree": 1, "disagree": 0}, "mean_difference": -0.2, "mean_absolute_difference_as_percent_of_the_mean_size": 8.5, "mean_absolute_difference_in_changes_between_members_as_percent_of_their_mean_size": 19.5}, "RPBE against HSE06": {"on_each_member's_sign": {"agree": 2, "disagree": 0}, "on_each_pair's_order": {"agree": 1, "disagree": 0}, "mean_difference": 0.235, "mean_absolute_difference_as_percent_of_the_mean_size": 10.0, "mean_absolute_difference_in_changes_between_members_as_percent_of_their_mean_size": 11.3}}}]}